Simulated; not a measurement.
{"formula": "Sr2O(CN2)", "space_group": "R-3m", "property": "orbital make-up of the electronic states", "method": {"name": "r²SCAN, with Löwdin's projections of the states", "program": "our DFT code", "known_error": "In our tests on 61 crystals, our DFT code and VASP agreed within 0.05 eV on a centre and 1 point on a share nine times in ten, but another choice of orbitals often changes a share by 10 to 60% of itself, and typically moves a centre by 0.1 eV, or by 0.3 for an early metal's d and 0.7 for a metal's p."}, "notes": ["Our DFT code projects the states on free atoms' orbitals, made orthogonal by Löwdin's method, and our own script averages over energy, so counts and shares are approximate.", "A shell's centre is the mean energy of the middle 80% of its filled states, over all its element's atoms, and its marks are the means around their 10% and 90% points. Its count includes its share of the bonds, so a formally empty shell has one too.", "What a shell has below the lowest energy that is counted, as in the 2s bands of N, O and F, is left out, so its count can be short.", "Energies are from the valence-band top, and states are counted down to −12 eV. A shell may have gaps between its marks, so its centre is a mean and needn't be a level. Weight in a distant band can pull a mark far out, and the centre too.", "The shares of the highest filled and the lowest empty state are means over any states that are degenerate with them. Those within 0.3 eV can differ, since a flatter band nearby can outweigh that state.", "The rest of the states lies in shells that aren't named, such as most elements' outer s, or in no orbital, as between the atoms. Most metals' empty p shells aren't projected on, so their neighbours' counts and shares take in part of that weight.", "The empty d shell of Sr is projected on for the shares, and not for the counts.", "The d shell of Sr is wide enough to take in part of the neighbours' states, so its weight in the filled states can be too high.", "The remaining notes are on the crystal's structure and ground state.", "The gap in r²SCAN is typically 20 to 30% too narrow, by our tests."], "structure": {"cell": {"a": 3.806, "c": 24.217}, "sites": [["Sr", "6c", 0, 0, 0.2268], ["C", "3a", 0, 0, 0], ["O", "3b", 0, 0, 0.5], ["N", "6c", 0, 0, 0.0507]], "relaxed_in": "r²SCAN", "starting_structure": "a calculated one, made by putting other elements into a structure from the Materials Project or the Crystallography Open Database and relaxing it with the learned potential PET-OMat"}, "values": {"filled_shells": {"C 2p": {"electrons_per_atom": 1.9, "centre_eV": -4.33, "lower_mark_eV": -4.7, "upper_mark_eV": -4.0}, "O 2p": {"electrons_per_atom": 5.4, "centre_eV": -1.11, "lower_mark_eV": -1.4, "upper_mark_eV": -0.7}, "N 2p": {"electrons_per_atom": 4.1, "centre_eV": -2.66, "lower_mark_eV": -5.2, "upper_mark_eV": -0.3}}, "shares_within_0.3_eV_of_the_valence_band_top_percent": {"N 2p": 81, "O 2p": 11, "Sr 4d": 5, "the rest": 2}, "shares_within_0.3_eV_of_the_conduction_band_bottom_percent": {"Sr 4d": 84, "C 2p": 4, "N 2p": 3, "O 2p": 1, "the rest": 9}, "shares_of_the_highest_filled_state_percent": {"N 2p": 74, "O 2p": 23, "Sr 4d": 1, "the rest": 2}, "shares_of_the_lowest_empty_state_percent": {"Sr 4d": 89, "C 2p": 7, "N 2p": 2, "the rest": 2}}, "ground_state": {"method": "r²SCAN", "program": "our DFT code", "energy_above_hull_meV_per_atom": 27, "magnetic_order": "none"}, "run_times": {"this_property": ["Our DFT code, r²SCAN single point with density of states, 2 runs (6 atoms, 8×8×8 k-mesh, 17×17×17 k-mesh for the density of states): 8 to 9 s each on 16 vCPUs (AMD EPYC).", "Of these, the runs added for the analysis of the shells (methods run: r²SCAN) used 2.1 vCPU-minutes.", "Of these, the runs added for the analysis of the band edges (methods run: r²SCAN) used 2.4 vCPU-minutes.", "A calculation may also rest on runs that weren't added for it."]}}